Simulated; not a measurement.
{"formula": "TaNbSi", "space_group": "Fmmm", "property": "orbital make-up of the electronic states", "method": {"name": "r²SCAN, with Löwdin's projections of the states", "program": "our DFT code", "known_error": "In our tests on 61 crystals, our DFT code and VASP agreed within 0.05 eV on a centre and 1 point on a share nine times in ten, but another choice of orbitals often changes a share by 10 to 60% of itself, and typically moves a centre by 0.1 eV, or by 0.3 for an early metal's d and 0.7 for a metal's p."}, "notes": ["Our DFT code projects the states on free atoms' orbitals, made orthogonal by Löwdin's method, and our own script averages over energy, so counts and shares are approximate.", "A shell's centre is the mean energy of the middle 80% of its filled states, over all its element's atoms, and its marks are the means around their 10% and 90% points. Its count includes its share of the bonds, so a formally empty shell has one too.", "Energies are from the Fermi level, and states are counted down to −17 eV. A shell may have gaps between its marks, so its centre is a mean and needn't be a level. Weight in a distant band can pull a mark far out, and the centre too.", "Densities of states are of both spins, and are converged to about 5%, except beside narrow peaks and in dips. Those at the Fermi level are averaged over about 0.1 eV, so beside a steep edge they take in its tail.", "The rest of the states lies in shells that aren't named, such as most elements' outer s, or in no orbital, as between the atoms. Most metals' empty p shells aren't projected on, so their neighbours' counts and shares take in part of that weight.", "These states are calculated without spin–orbit coupling, which would split Ta 5d."], "values": {"filled_shells": {"Ta 5d": {"electrons_per_atom": 4.1, "centre_eV": -2.47, "lower_mark_eV": -5.7, "upper_mark_eV": -0.7}, "Nb 4d": {"electrons_per_atom": 4.3, "centre_eV": -2.45, "lower_mark_eV": -5.6, "upper_mark_eV": -0.6}, "Si 3p": {"electrons_per_atom": 2.8, "centre_eV": -4.25, "lower_mark_eV": -7.8, "upper_mark_eV": -2.1}}, "states_at_the_fermi_level_per_eV_per_atom": 0.52, "mean_states_per_eV_per_atom_in_ranges_from_the_fermi_level": {"−1.5 to 0 eV": 0.51, "−0.3 to 0 eV": 0.54, "0 to 0.3 eV": 0.65, "0 to 1.5 eV": 0.62}, "shares_at_the_fermi_level_percent": {"Nb 4d": 46, "Ta 5d": 39, "Si 3p": 3, "the rest": 11}, "states_at_the_fermi_level_per_eV_per_atom_of_its_element": {"Ta 5d": 0.61, "Nb 4d": 0.72, "Si 3p": 0.053}}, "structure": {"cell": {"a": 5.073, "b": 8.746, "c": 8.736}, "sites": [["Ta", "8h", 0, 0.1637, 0], ["Nb", "8i", 0, 0, 0.3363], ["Si", "8f", 0.25, 0.25, 0.25]], "relaxed_in": "r²SCAN", "starting_structure": "a calculated one from the Alexandria database"}, "ground_state": {"method": "r²SCAN", "program": "our DFT code", "energy_above_hull_meV_per_atom": 30, "magnetic_order": "none"}, "notes_on_the_results": {"notes": ["Within 1.5 eV of the Fermi level the density of states, per eV and atom and averaged over about 0.1 eV, is highest (0.77) at +0.40 eV. Within 1.5 eV of the Fermi level it is lowest (0.34) at −1.05 eV."]}, "run_times": {"this_property": ["Our DFT code, r²SCAN single point with density of states (6 atoms, 9×9×9 k-mesh, 17×17×17 k-mesh for the density of states): 16 s on 16 vCPUs (AMD EPYC)."]}}